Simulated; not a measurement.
{"subject": "Si with Te on 1.85% of the Si sites (9.2×10²⁰ cm⁻³)", "series": ["Dopants on 1.85% of the Si sites of Si (9.2×10²⁰ cm⁻³)", "Te in Si"], "host": {"name": "Si", "space_group": "Fd-3m", "conventional_vectors_ang": {"a": [5.444, 0.0, 0.0], "b": [0.0, 5.444, 0.0], "c": [0.0, 0.0, 5.444]}, "about": "Its lattice was relaxed beforehand in our DFT code, with r²SCAN.", "conduction_edge_at": "0.83 of the way from Γ to X", "valence_edge_at": "Γ"}, "cell": {"about": "One neutral dopant in a periodic cell with the undoped lattice, so the dopants form an ordered array, all of them substitutional, with no pairs, clusters or compensating defects. It doesn't show whether so much can be dissolved, or how much of it would be active in a real sample. In particular, one neutral dopant can't form a negative DX centre by taking another's electron.", "formula": "Si53Te", "nearest_dopants_apart_ang": 11.5, "vectors_ang": [[0.0, 8.167, 8.167], [8.167, 0.0, 8.167], [8.167, 8.167, 0.0]]}, "structure": {"method": "r²SCAN in VASP 6.6.1 (our patched build), on a k-mesh of 3×3×3, through Γ, with our own optimiser. PBEsol first relaxed 6 starts with no symmetry in a cell of 64 atoms: the dopant on its site, with its neighbours moved out or in, with a bond broken in either of two ways, and shaken. r²SCAN then relaxed the lowest few there, each with the symmetry that it nearly had, and the best once more with no symmetry and a bond stretched. The lowest, and up to three others that might be lower at this concentration, were then relaxed in this cell. A form with less symmetry is taken only if it's lower by about 0.03 eV. In r²SCAN, a dopant whose valence differs from the replaced atom's began with a moment, and unless one is given lost it, or was lower without it. A hybrid's own relaxation, which wasn't run, might trap a carrier that this leaves free.", "known_error": "The search can miss a lower form for a dopant with two or more spare electrons. ", "site": "Si site, beside 4 Si", "point_group": "-43m", "keeps_the_site's_symmetry": true, "dopant's_move_ang": 0.0, "bonds_ang": ["Si 2.633", "Si 2.633", "Si 2.633", "Si 2.633"], "the_replaced_atom's_bonds_ang": ["Si 2.357", "Si 2.357", "Si 2.357", "Si 2.357"], "atoms_near_the_dopant_ang": ["Te 0.000 0.000 0.000", "Si -1.520 1.520 1.520", "Si 1.520 -1.520 1.520", "Si -1.520 -1.520 -1.520", "Si 1.520 1.520 -1.520", "Si 2.749 2.749 0.025", "Si -2.749 -2.749 0.025", "Si 2.749 0.025 2.749", "Si -0.025 -2.749 2.749", "Si -2.749 0.025 -2.749", "Si -0.025 2.749 -2.749", "Si 0.025 2.749 2.749", "Si -2.749 -0.025 2.749", "Si -2.749 2.749 -0.025", "Si 0.025 -2.749 -2.749", "Si 2.749 -0.025 -2.749", "Si 2.749 -2.749 -0.025"]}, "lattice_strain": {"method": "r²SCAN in VASP 6.6.1 (our patched build): the doped cell's stress, less the undoped cell's and corrected for the plane waves' cutoff and the forces left on its atoms, over the host's stiffness. This is the strain that would free the cell, to first order, averaged over the dopant's orientations. It includes the free carriers' own effect. The bands below are at the undoped lattice, and the gap's further change is the undoped host's under this strain, in r²SCAN.", "known_error": "Against measured lattices, for 17 dopants in Si, Ge, diamond, GaAs, GaSb and two oxides, the median error in the strain over the dopants' density was 0.25 Å³, or 9%, with every sign right, which passed our check. In those oxides, Nb's in SrTiO₃ was 1% too large, and Sn's in In₂O₃ 37% too small. It has no layered host.", "mean_linear_strain_percent": 0.304, "linear_strain_over_the_dopants'_density_ang3": 3.31, "gap's_further_change_eV": 0.016}, "bands": {"method": "Each method is a self-consistent run in VASP 6.6.1 (our patched build) on the structure above, with a Gaussian smearing of 0.08 eV and no spin–orbit coupling. Our own script unfolds its orbitals by projecting them on the host's Bloch states. A doped cell's band edge is where most of the weight of the host's edge state has gone, so the dopant's own states may lie in the gap beyond it. Where the dopant splits degenerate states, an edge or valley is the mean of those that fold onto one k-point of the cell. Changes are from the same cell with no dopant, and an edge's own shift is against the mean potential at the cores of the host's atoms beyond the dopant's neighbours. A share on an atom is that of the weight within all the atoms' spheres. Carriers count as free where over half of their orbital (or 35%, if that gives a whole number of them) lies on the host's few states nearest the edge, or nearly all on its nearest dozen, and the edge itself holds some. Two filled orbitals that share one such state evenly count as one. The plane waves reach 330 eV, with the PAW files Si_GW and Te_GW. The undoped host's Fermi surface for that many carriers comes from fine k-meshes of its primitive cell, in the same method, at 0 K, and gives the rigid bands' values. The unfolded band's shift and slope at 4 pairs of k-points then give the values with the dopant, and those with the same carriers in a uniform background in its place. Those points lie away from the array's Bragg planes, on HSE06's surface for the nearest of 0.5, 1, 2 or 3 carriers in the cell. An ordered array also slows an orbital just by mixing in the host's states that it folds nearby, as a random alloy wouldn't. So the slope is divided by that which the same mixture of up to 14 of the nearest would have in the rigid bands. The Fermi level and the edges keep the array's repulsion between those states, except among nearly level ones, whose mean is taken. The optical mass is ne²/ε₀ωp², with ωp unscreened, so a measured plasma edge lies lower by about √ε∞. It has no enhancement by phonons. None of these functionals has the carriers' dynamical screening, which narrows a real doped crystal's gap, and only the hybrid has part of their exchange.", "known_error": "The masses missed our check against measured plasma energies: for 10 pairs of host and dopant, HSE06's median error was 32%, and the meta-GGAs' 19 to 34%. In HSE06, Mo in In₂O₃ got no mass, and counts as a miss. P in Ge was within 1%, Sn in In₂O₃ about 10% too light, C in GaAs 45% too heavy, and Nb in SrTiO₃ 65% too light. Two labs' masses for Al in ZnO themselves differ by a factor of 1.8. The rise of the absorption edge, or of the Fermi level over the valence edge, missed our check: for 10 donors in oxides and GaN, HSE06's was always above the measured one, by a median of 0.24 eV, or 82%, and the meta-GGAs' by 0.23 to 0.29 eV. It had the right order in 39 of the 41 pairs of one lab's samples that differ by over 0.05 eV. The gap's narrowing by carriers missed our check: for Si in β-Ga₂O₃ and Zn in GaAs, HSE06 gave only about 12% of that inferred from measurements, and the meta-GGAs about 5%. In our tests on F in ZnO and Al in Si, a cutoff of 620 eV with finer grids moved the meta-GGAs' change of gap, Fermi level and mass by at most 1%. For Al in 54 atoms of Si, a finer k-mesh moved HSE06's by 3%, 1% and under 1%. The array's shape matters. For 147 dopants in two shapes of cell, scaled to one concentration, r²SCAN's change of gap differed by a median of 0.012 eV (28% of it), and for one in ten by over 0.04 eV, or more than its own size. Between two shapes of cell, for 120 donors and acceptors in r²SCAN, the dopant's effect on the Fermi level differed by a median of 0.006 eV (2% of its depth), and for one in ten by over 0.04 eV (9%). Its effect on the mass differed by under 4% of the mass for nine in ten.", "HSE06, a screened hybrid": {"k_mesh": "2×2×2, through Γ", "spin": "It was run without spin.", "outcome": "Each dopant gives 2 free electrons to the host's conduction band, or 1.8×10²¹ cm⁻³.", "undoped_gap_eV": 1.149, "gap_change_eV": -0.108, "conduction_edge": {"shift_eV": -0.206, "weight_kept_percent": 83, "on_the_dopant_percent": 8.3, "split_between": [{"shift_eV": -0.206, "weight_percent": 83}, {"shift_eV": 0.15, "weight_percent": 12}]}, "valence_edge": {"shift_eV": -0.098, "weight_kept_percent": 97, "on_the_dopant_percent": 3.2}, "free_electrons": {"with_the_dopant": {"fermi_level_above_the_conduction_edge_eV": 0.377, "fermi_level_above_the_valence_edge_eV": 1.419, "optical_mass_in_electron_masses": 0.39, "unscreened_plasma_energy_eV": 2.55}, "undoped_in_a_uniform_background": {"gap_change_eV": -0.061, "fermi_level_above_the_conduction_edge_eV": 0.4, "optical_mass_in_electron_masses": 0.353, "unscreened_plasma_energy_eV": 2.68}, "undoped_with_rigid_bands": {"fermi_level_above_the_conduction_edge_eV": 0.395, "optical_mass_in_electron_masses": 0.358, "unscreened_plasma_energy_eV": 2.66, "states_at_the_fermi_level_per_eV_cm3": 8.1e+21}}, "band_at_the_fermi_surface": {"slope_over_the_undoped_band's": 0.92, "at_each_pair_of_k_points": [0.74, 0.87, 0.98, 0.98], "with_only_the_seven_nearest_put_down_to_the_array": 0.87, "with_the_array's_own_slowing": 0.74, "weight_kept_percent": 74, "on_the_dopant_percent": 13.0, "mostly_in_its_shell": "s", "on_the_replaced_atom_when_undoped_percent": 1.9}}, "r²SCAN, a meta-GGA": {"k_mesh": "6×6×6, through Γ", "spin": "It was started with a moment, and lost it.", "outcome": "Each dopant gives 2 free electrons to the host's conduction band, or 1.8×10²¹ cm⁻³.", "undoped_gap_eV": 0.779, "gap_change_eV": -0.058, "conduction_edge": {"shift_eV": -0.162, "weight_kept_percent": 87, "on_the_dopant_percent": 7.2, "split_between": [{"shift_eV": -0.162, "weight_percent": 87}, {"shift_eV": 0.171, "weight_percent": 8}]}, "valence_edge": {"shift_eV": -0.105, "weight_kept_percent": 97, "on_the_dopant_percent": 3.2}, "free_electrons": {"with_the_dopant": {"fermi_level_above_the_conduction_edge_eV": 0.353, "fermi_level_above_the_valence_edge_eV": 1.074, "optical_mass_in_electron_masses": 0.406, "unscreened_plasma_energy_eV": 2.5}, "undoped_in_a_uniform_background": {"gap_change_eV": -0.019, "fermi_level_above_the_conduction_edge_eV": 0.383, "optical_mass_in_electron_masses": 0.367, "unscreened_plasma_energy_eV": 2.62}, "undoped_with_rigid_bands": {"fermi_level_above_the_conduction_edge_eV": 0.384, "optical_mass_in_electron_masses": 0.368, "unscreened_plasma_energy_eV": 2.62, "states_at_the_fermi_level_per_eV_cm3": 8.4e+21}, "rigid_bands'_change_with_spin_orbit_coupling": {"fermi_level's_depth_eV": 0.0, "optical_mass_percent": 0}}, "band_at_the_fermi_surface": {"slope_over_the_undoped_band's": 0.91, "at_each_pair_of_k_points": [0.73, 0.86, 0.97, 0.97], "with_only_the_seven_nearest_put_down_to_the_array": 0.85, "with_the_array's_own_slowing": 0.75, "weight_kept_percent": 76, "on_the_dopant_percent": 13.0, "mostly_in_its_shell": "s", "on_the_replaced_atom_when_undoped_percent": 1.9}}, "TASK, a meta-GGA made for band gaps": {"k_mesh": "6×6×6, through Γ", "spin": "It was started with a moment, and lost it.", "outcome": "Each dopant gives 2 free electrons to the host's conduction band, or 1.8×10²¹ cm⁻³.", "undoped_gap_eV": 1.024, "gap_change_eV": -0.102, "conduction_edge": {"shift_eV": -0.212, "weight_kept_percent": 78, "on_the_dopant_percent": 8.6, "split_between": [{"shift_eV": -0.212, "weight_percent": 78}, {"shift_eV": 0.113, "weight_percent": 15}]}, "valence_edge": {"shift_eV": -0.11, "weight_kept_percent": 97, "on_the_dopant_percent": 3.2}, "free_electrons": {"with_the_dopant": {"fermi_level_above_the_conduction_edge_eV": 0.368, "fermi_level_above_the_valence_edge_eV": 1.29, "optical_mass_in_electron_masses": 0.412, "unscreened_plasma_energy_eV": 2.48}, "undoped_in_a_uniform_background": {"gap_change_eV": -0.041, "fermi_level_above_the_conduction_edge_eV": 0.396, "optical_mass_in_electron_masses": 0.357, "unscreened_plasma_energy_eV": 2.66}, "undoped_with_rigid_bands": {"fermi_level_above_the_conduction_edge_eV": 0.398, "optical_mass_in_electron_masses": 0.359, "unscreened_plasma_energy_eV": 2.65, "states_at_the_fermi_level_per_eV_cm3": 8.2e+21}}, "band_at_the_fermi_surface": {"slope_over_the_undoped_band's": 0.87, "at_each_pair_of_k_points": [0.62, 0.82, 0.96, 0.96], "with_only_the_seven_nearest_put_down_to_the_array": 0.8, "with_the_array's_own_slowing": 0.65, "weight_kept_percent": 66, "on_the_dopant_percent": 14.0, "mostly_in_its_shell": "s", "on_the_replaced_atom_when_undoped_percent": 1.9}, "notes": ["The mass with the dopant is rough, and may change much with the cell, since the band keeps only 66% of its weight at the sampled k-points."]}, "LAK, a meta-GGA made for gaps and bonding": {"k_mesh": "6×6×6, through Γ", "spin": "It was started with a moment, and lost it.", "outcome": "Each dopant gives 2 free electrons to the host's conduction band, or 1.8×10²¹ cm⁻³.", "undoped_gap_eV": 1.136, "gap_change_eV": -0.087, "conduction_edge": {"shift_eV": -0.186, "weight_kept_percent": 81, "on_the_dopant_percent": 9.0, "split_between": [{"shift_eV": -0.187, "weight_percent": 81}, {"shift_eV": 0.119, "weight_percent": 13}]}, "valence_edge": {"shift_eV": -0.099, "weight_kept_percent": 98, "on_the_dopant_percent": 3.1}, "free_electrons": {"with_the_dopant": {"fermi_level_above_the_conduction_edge_eV": 0.341, "fermi_level_above_the_valence_edge_eV": 1.389, "optical_mass_in_electron_masses": 0.447, "unscreened_plasma_energy_eV": 2.38}, "undoped_in_a_uniform_background": {"gap_change_eV": -0.011, "fermi_level_above_the_conduction_edge_eV": 0.375, "optical_mass_in_electron_masses": 0.387, "unscreened_plasma_energy_eV": 2.56}, "undoped_with_rigid_bands": {"fermi_level_above_the_conduction_edge_eV": 0.375, "optical_mass_in_electron_masses": 0.387, "unscreened_plasma_energy_eV": 2.56, "states_at_the_fermi_level_per_eV_cm3": 8.6e+21}}, "band_at_the_fermi_surface": {"slope_over_the_undoped_band's": 0.87, "at_each_pair_of_k_points": [0.62, 0.81, 0.96, 0.96], "with_only_the_seven_nearest_put_down_to_the_array": 0.8, "with_the_array's_own_slowing": 0.66, "weight_kept_percent": 67, "on_the_dopant_percent": 15.0, "mostly_in_its_shell": "s", "on_the_replaced_atom_when_undoped_percent": 1.9}, "notes": ["The mass with the dopant is rough, and may change much with the cell, since the band keeps only 67% of its weight at the sampled k-points."]}, "agreement": "The methods agree on the number of free carriers. At the undoped lattice the gap narrows in HSE06, r²SCAN, TASK and LAK. Against the rigid bands', the optical mass rises in HSE06, r²SCAN, TASK and LAK."}, "run_times": ["PBEsol relaxation of a doped cell in VASP, 6 runs (64 atoms): 151 to 350 s each on 8 vCPUs (AMD EPYC, Intel Xeon).", "r²SCAN relaxation of a doped cell in VASP, 3 runs (54 to 64 atoms): 216 to 647 s each on 16 vCPUs (AMD EPYC).", "r²SCAN relaxation of a doped cell in VASP (64 atoms): 641 s on 32 vCPUs (AMD EPYC).", "r²SCAN relaxation of a doped cell in VASP (54 atoms): 451 s on 8 vCPUs (AMD EPYC).", "r²SCAN bands of the doped cell in VASP (54 atoms): 588 s on 16 vCPUs (AMD EPYC).", "r²SCAN stress of the doped cell in VASP (54 atoms): 1,797 s on 16 vCPUs (AMD EPYC).", "r²SCAN stress of the undoped cell in VASP (54 atoms): 602 s on 16 vCPUs (Intel Xeon).", "r²SCAN bands of the doped cell in VASP (54 atoms): 726 s on 32 vCPUs (AMD EPYC).", "r²SCAN bands of the undoped cell in VASP (54 atoms): 456 s on 32 vCPUs (AMD EPYC).", "r²SCAN bands of the undoped cell with carriers in a uniform background in VASP (54 atoms): 452 s on 32 vCPUs (AMD EPYC).", "TASK bands of the doped cell in VASP (54 atoms): 738 s on 32 vCPUs (AMD EPYC).", "TASK bands of the undoped cell in VASP (54 atoms): 502 s on 32 vCPUs (AMD EPYC).", "TASK bands of the undoped cell with carriers in a uniform background in VASP (54 atoms): 409 s on 32 vCPUs (AMD EPYC).", "LAK bands of the doped cell in VASP (54 atoms): 836 s on 32 vCPUs (AMD EPYC).", "LAK bands of the undoped cell in VASP (54 atoms): 344 s on 32 vCPUs (AMD EPYC).", "LAK bands of the undoped cell with carriers in a uniform background in VASP (54 atoms): 466 s on 32 vCPUs (AMD EPYC).", "HSE06 bands of the doped cell in VASP (54 atoms): 1,449 s on 32 vCPUs (AMD EPYC).", "HSE06 bands of the undoped cell in VASP (54 atoms): 1,266 s on 32 vCPUs (AMD EPYC).", "HSE06 bands of the undoped cell with carriers in a uniform background in VASP (54 atoms): 1,534 s on 32 vCPUs (AMD EPYC)."]}